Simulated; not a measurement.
{"formula": "RuO2", "space_group": "P2_1/c", "property": "relaxed structure and formation energy", "method": {"name": "r²SCAN", "program": "dft", "known_error": "On oxides and halides in our tests, it missed measured formation enthalpies by 0.07 eV per atom and volumes by 1% on average. Its competing phases and elements may have used one too. Put on one zero, their energies agreed within 0.13 meV per atom in nine of ten, but about one magnetic run in fifty ended in another state."}, "notes": ["A learned potential took the relaxation's first steps, and DFT finished it. No distortion of lower symmetry was looked for, except any that an order of spins or orbitals brings, so the crystal may be unstable against one.", "The hull is built from a list of measured and predicted phases of these elements, in the same method. Most of those were relaxed by a learned potential and then loosely by DFT, which in a few left the potential's cell as it was.", "In our tests the cohesive energies of 22 transition metals missed by 0.4 eV per atom on average, and a compound carries its elements' errors in proportion.", "A label such as O1 counts that element's sites, in the structure's order.", "The formation energy is relative to hcp Ru and O₂ molecules.", "Without a U, r²SCAN can turn an insulating oxide or halide with moments into a metal.", "The calculation leaves out spin–orbit coupling, which is strong on Ru, and can change or remove the moments, and with them the order and any gap.", "r²SCAN can give a metal moments that are too large, or that the real one lacks, and can choose the wrong order."], "caution": "Some of these results are doubtful; see the notes after them.", "structure": {"cell": {"a": 4.921, "b": 4.493, "c": 5.547, "beta": 95.49}, "sites": [["Ru", "4e", 0.2349, 0.0057, 0.1266], ["O", "4e", 0.085, 0.7257, 0.8793], ["O", "4e", 0.4154, 0.2174, 0.8696]], "relaxed_in": "r²SCAN", "before_relaxation": {"source": "a calculated one from the Open Quantum Materials Database", "space_group": "P2_1/c", "cell": {"a": 4.946, "b": 4.467, "c": 5.597, "beta": 95.28}, "sites": [["Ru", "4e", 0.2346, 0.0071, 0.1288], ["O", "4e", 0.0829, 0.7188, 0.8839], ["O", "4e", 0.416, 0.2163, 0.87]]}}, "values": {"formation_energy_eV_per_atom": -1.151, "energy_above_hull_meV_per_atom": 42, "cohesive_energy_eV_per_atom": 5.14, "band_gap_eV": 0.0, "states_at_fermi_level_per_eV_per_atom": 0.24, "unenhanced_sommerfeld_coefficient_mJ_per_K2_per_mol_of_atoms": 0.56, "density_g_per_cm3": 7.24, "volume_Å3_per_atom": 10.17, "magnetic_order": "antiferromagnetic", "kind_of_order_is_decided_in_this_method": true, "net_moment_μB_per_formula_unit": 0.0, "dimensions_of_bonding": 3, "is_polar": false, "nearest_neighbours_Å": {"Ru–O": 1.95}, "neighbours": {"Ru": "6 O (2 at 1.95, 2 at 1.98 and 2 at 1.99 Å) and 1 Ru at 2.59 Å [RuO₆ octahedron, angles 79 to 98°]", "O1": "3 Ru (2 at 1.95 and 1 at 1.98 Å)", "O2": "3 Ru (1 at 1.98 and 2 at 1.99 Å)"}, "lowest_mixture_of_other_formulas": [{"formula": "Ru2O5", "space_group": "C2/c", "share_of_atoms": 0.583, "formation_energy_eV_per_atom": -1.031, "structure_is_from": "Alexandria"}, {"formula": "Ru2O3", "space_group": "R-3c", "share_of_atoms": 0.417, "formation_energy_eV_per_atom": -0.922, "structure_is_by_analogy": true}], "energy_above_that_mixture_meV_per_atom": -166}, "measured": ["Measured on RuO2 (P42/mnm): Sommerfeld coefficient 1.71 mJ/(K² mol of atoms) (from 1.1 to 10 K, from the heat capacity, on a single crystal).", "Measured on RuO2 (rutile, P42/mnm): band gap 0 eV (metallic, no gap).", "Measured on RuO2 (P42/mnm): band gap 0 eV (a metal, no gap).", "Measured on RuO2 (P42/mnm): cohesive energy 5.02 eV per atom (heats of formation).", "Measured on RuO2 (P42/mnm): density 7 g/cm³.", "Measured on RuO2 (tetragonal, P42/mnm): density 6.97 g/cm³ (relative density).", "Measured on RuO2 (tetragonal, P42/mnm): formation enthalpy -306 kJ/mol (298 K).", "Measured on RuO2 (P42/mnm): formation enthalpy -305.1 kJ/mol (298 K, Kubaschewski thermochemical tables).", "Measured on RuO2 (P42/mnm): formation enthalpy -1.054 eV/atom.", "Measured on RuO2 (P42/mnm): volume 10.46 Å³/atom (diffraction).", "Measured on RuO2 (P42/mnm): volume 10.45 Å³/atom (diffraction)."], "notes_on_the_results": {"notes": ["The states at the Fermi level are averaged over about 0.1 eV. Its bands overlap so little that this average may be what gives it most of them, so they and the Sommerfeld coefficient are only rough.", "Through its 6 O, Ru shares edges with 2 Ru, and corners with 8 Ru (Ru–O–Ru 126 to 135°).", "The crystal lies 42 meV per atom above another structure of this formula, a measured one (COD 9007541) in space group P4_2/mnm. That structure has a formation energy of −1.193 eV per atom and 10.5 Å³ per atom, and is listed with 6 atoms in its primitive cell. On its own mesh of k-points, that structure's gap is zero in r²SCAN (a full calculation may find another magnetic order, and a gap that differs by about 1 eV).", "It has no gap, as the valence and conduction bands overlap, by at least 0.12 eV."]}, "run_times": {"relaxation_and_ground_state": ["The learned potential PET-MAD, first guess at the structure, which DFT may not use (12 atoms): 12 s on 4 vCPUs (AMD EPYC).", "r²SCAN single point, 5 runs (12 atoms): from 9 s (240 k-points, light settings) to 20 s (72 k-points, spin-polarised) on 4 vCPUs (AMD EPYC), summing to 63 s.", "r²SCAN single point, 14 runs: from 9 s (12 atoms, 210 k-points, spin-polarised, light settings) to 41 s (12 atoms, 720 k-points, spin-polarised) on 16 vCPUs (AMD EPYC), summing to 3.5 min.", "r²SCAN relaxation, 3 runs (12 atoms, 320 k-points): from 13 s (7 steps) to 30 s (spin-polarised, 6 steps) on 16 vCPUs (AMD EPYC), summing to 59 s.", "r²SCAN single point (12 atoms, 210 k-points, spin-polarised, light settings): 2.3 min on 16 vCPUs (AMD EPYC).", "r²SCAN single point with band energies, 3 runs (12 atoms, 720 k-points, spin-polarised): from 33 s (bands at 31 k-points) to 62 s (bands at 497 k-points) on 16 vCPUs (AMD EPYC), summing to 2.2 min.", "Together these used 2.5 vCPU-hours."]}}